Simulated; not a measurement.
{"formula": "TiNi2Pd", "space_group": "P4/mmm", "property": "relaxed structure and formation energy", "method": {"name": "r²SCAN", "program": "dft", "known_error": "On alloys and other crystals with few anions or none in our tests, it missed measured formation enthalpies by 0.05 eV per atom and volumes by 1.5% on average. Its competing phases and elements may have used any of our builds. Put on one zero, their energies agreed within 0.13 meV per atom in nine of ten, but about one magnetic run in fifty ended in another state."}, "notes": ["A learned potential took the relaxation's first steps, and DFT finished it. No distortion of lower symmetry was looked for, except any that an order of spins or orbitals brings, so the crystal may be unstable against one.", "The hull is built from a list of measured and predicted phases of these elements, in the same method. Most of those were relaxed by a learned potential and then loosely by DFT, which in a few left the potential's cell as it was.", "In our tests the cohesive energies of 22 transition metals missed by 0.4 eV per atom on average, and a compound carries its elements' errors in proportion.", "The states at the Fermi level are averaged over about 0.1 eV.", "The formation energy is relative to ω-Ti (lower in r²SCAN than its usual form), ferromagnetic fcc Ni and fcc Pd (ferromagnetic in r²SCAN, unlike the real metal; the moments lower that metal by about 10 meV per Pd atom).", "Our list of phases has no other structure of this formula, so none was compared."], "structure": {"cell": {"a": 3.707, "c": 3.656}, "sites": [["Ti", "1a", 0, 0, 0], ["Ni", "2e", 0, 0.5, 0.5], ["Pd", "1c", 0.5, 0.5, 0]], "relaxed_in": "r²SCAN", "before_relaxation": {"source": "a calculated one from the Alexandria database", "space_group": "P4/mmm", "cell": {"a": 3.742, "c": 3.698}, "sites": [["Ti", "1a", 0, 0, 0], ["Ni", "2e", 0, 0.5, 0.5], ["Pd", "1c", 0.5, 0.5, 0]]}}, "values": {"formation_energy_eV_per_atom": -0.474, "energy_above_hull_meV_per_atom": 55, "cohesive_energy_eV_per_atom": 5.0, "band_gap_eV": 0.0, "states_at_fermi_level_per_eV_per_atom": 0.23, "unenhanced_sommerfeld_coefficient_mJ_per_K2_per_mol_of_atoms": 0.55, "density_g_per_cm3": 8.98, "volume_Å3_per_atom": 12.56, "magnetic_order": "none", "dimensions_of_bonding": 3, "is_polar": false, "nearest_neighbours_Å": {"Ni–Pd": 2.6, "Ti–Ni": 2.6}, "neighbours": {"Ti": "8 Ni at 2.60 Å and 4 Pd at 2.62 Å [cuboctahedron]", "Ni": "4 Ti at 2.60 Å, 4 Pd at 2.60 Å and 4 Ni at 2.62 Å [cuboctahedron]", "Pd": "8 Ni at 2.60 Å and 4 Ti at 2.62 Å [cuboctahedron]"}, "shortest_distances_of_other_pairs_Å": {"Ti–Ti": 3.66, "Pd–Pd": 3.66}, "lowest_mixture_of_other_formulas": [{"formula": "TiNi3", "space_group": "P6_3/mmc", "share_of_atoms": 0.667, "formation_energy_eV_per_atom": -0.465, "structure_is_from": "the Materials Project"}, {"formula": "TiPd3", "space_group": "P6_3/mmc", "share_of_atoms": 0.333, "formation_energy_eV_per_atom": -0.658, "structure_is_from": "the Materials Project"}], "energy_above_that_mixture_meV_per_atom": 55}, "notes_on_the_results": {"notes": ["No lower state came from starting with parallel spins.", "Its electrons could fill whole bands, but these overlap the next by at least 1.54 eV."]}, "run_times": {"relaxation_and_ground_state": ["The learned potential PET-OMat, first guess at the structure, which DFT may not use (4 atoms): 11 s on 4 vCPUs (AMD EPYC).", "r²SCAN single point, 4 runs (4 atoms): from 5 s (600 k-points, light settings) to 8 s (600 k-points, spin-polarised, light settings) on 4 vCPUs (AMD EPYC), summing to 26 s.", "r²SCAN relaxation (4 atoms, 686 k-points, 6 steps): 11 s on 4 vCPUs (AMD EPYC).", "r²SCAN relaxation (4 atoms, 4,056 k-points, 4 steps): 10 s on 16 vCPUs (AMD EPYC).", "r²SCAN single point with band energies (4 atoms, 864 k-points, bands at 370 k-points): 11 s on 4 vCPUs (AMD EPYC).", "Together these used 6.6 vCPU-minutes."]}}